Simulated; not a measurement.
{"formula": "CdIn2SiAs4", "space_group": "I-42m", "property": "band gap under pressure", "method": {"name": "r²SCAN+rVV10, from cells of slightly less and more volume with the shape and atoms relaxed, at 0 K", "program": "dft", "known_error": "In our tests of r²SCAN on nine mostly stiff crystals without moments, the gap's dE/d ln V was on average 1.0 eV from the measured one and its dE/dP 7 meV per GPa, though a soft crystal's error per GPa can be many times that."}, "caution": "The crystal's structure or ground state is in some doubt; see the notes after the results.", "values": {"gap_slope_with_pressure_meV_per_GPa": 97.1, "gap_slope_with_log_volume_eV": -6.31, "least_direct_gap_slope_with_log_volume_eV": -6.31, "hydrostatic_bulk_modulus_GPa": 64.9}, "structure": {"cell": {"a": 5.989, "c": 11.532}, "sites": [["Cd", "2a", 0, 0, 0], ["In", "4d", 0, 0.5, 0.25], ["Si", "2b", 0, 0, 0.5], ["As", "8i", 0.2292, 0.2292, 0.3838]], "relaxed_in": "r²SCAN+rVV10", "starting_structure": "a calculated one from the Alexandria database"}, "ground_state": {"method": "r²SCAN+rVV10", "program": "dft", "energy_above_hull_meV_per_atom": 4, "band_gap_eV": 0.66, "magnetic_order": "none"}, "notes_on_the_results": {"notes": ["With 2% less and more volume (steps of 0.02 in ln V), and the shape and atoms relaxed, the pressure changes by +1.36 and −1.24 GPa, which is a bulk modulus of 64.9 GPa. Each 1% of volume changes a by 0.32% and c by 0.36%.", "The r²SCAN+rVV10 gap changes by +127 meV when squeezed and by −125 meV when stretched, so dE/d ln V is −6.31 eV and dE/dP is 97.1 meV per GPa.", "The gap stays direct, so the least direct gap has nearly the same slope.", "The remaining notes are on the crystal's structure and ground state.", "At its size, the gap in r²SCAN+rVV10 is typically 20 to 40% too narrow, by our tests, and can be under half the real one."]}, "run_times": {"this_property": ["r²SCAN+rVV10 relaxation in a fixed cell, 5 runs (8 atoms, 200 k-points): from 8 s (1 step) to 32 s (3 steps) on 16 vCPUs, summing to 90 s.", "r²SCAN+rVV10 single point with band energies, 3 runs (8 atoms, bands at 37 k-points): from 13 s to 30 s (both of those: 147 k-points) on 4 vCPUs, summing to 56 s.", "Together these used 28 vCPU-minutes."]}}